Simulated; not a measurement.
{"formula": "Ca2ZnN2", "space_group": "I4/mmm", "property": "point defect", "of": {"defect": "Mn on Zn's site"}, "method": {"name": "HSE06 supercell at one k-point, with the atoms held where r²SCAN left them after a search in PBEsol, and corrected for its size", "program": "VASP 6.6.1, with our DFT code for the band gap and the permittivities, and pydefect 0.10.1 for the correction", "known_error": "Twelve levels of V to Ni in five semiconductors, none an oxide or halide, lay 0.2 eV too near the valence band on average and up to 0.75."}, "notes": ["Charges from +3 to −3 were calculated, in a supercell of 60 atoms whose images lie 10.1 Å apart. There, at one mean-value k-point, away from Γ, VASP relaxed 33 defect structures with PBEsol, and then, with r²SCAN, the best at each charge that the defect held. A relaxation stops, often at its first step in the second functional, once it is predicted to gain under 4 meV more in the first or 8 meV in the second, and that gain is counted. One that runs out of steps may have up to 50 meV left. The size correction (after Kumagai and Oba) uses a static permittivity of 14.0 to 14.1 by axis.", "Only the nearest neighbours are listed, so longer bonds may be left out."], "caution": "Some of these results are doubtful; see the notes after them.", "values": {"host_band_gap_eV": 1.65, "stable_charges": [1, 0, -1], "transition_levels": [{"charges": "+1/0", "above_valence_band_eV": 0.49, "below_conduction_band_eV": 1.15}, {"charges": "0/-1", "above_valence_band_eV": 0.61, "below_conduction_band_eV": 1.04}]}, "structure": {"cell": {"a": 3.571, "c": 12.503}, "sites": [["Ca", "4e", 0, 0, 0.3369], ["Zn", "2a", 0, 0, 0], ["N", "4e", 0, 0, 0.1456]], "relaxed_in": "r²SCAN", "starting_structure": "a measured one from the Crystallography Open Database"}, "ground_state": {"method": "r²SCAN", "program": "our DFT code", "energy_above_hull_meV_per_atom": 0, "magnetic_order": "none"}, "notes_on_the_results": {"notes": ["VASP then ran HSE06 on six of the defect's structures and on the perfect cell, with the atoms held. Those are the states that were stable in r²SCAN or might become so, with any other spin that lay lowest in PBEsol but that neither of the two could hold, and the hybrid hasn't tested any other charge. The valence-band top is the perfect cell's highest level, moved by r²SCAN's step from its k-point to the true top, and the gap of 1.6 eV is HSE06's by our DFT code.", "As the Fermi level rises through the gap, the defect's charge goes from +1 to 0, then −1. (+1/0) lies 0.49 eV above the valence-band top and 1.15 eV below the conduction-band bottom. (0/−1) lies 0.61 eV above the valence-band top and 1.04 eV below the conduction-band bottom.", "Counting from the valence-band top, the study from r²SCAN's energies, in the same gap, has (+1/0) at 0.43 eV; (0/−1) at 1.20 eV.", "At a charge of +1, with two unpaired electrons and 78% of the atoms' spin on one Mn, it has 2 N at 1.74 Å, where Zn had 2 N at 1.82 Å. At a charge of 0, with one unpaired electron and 83% of the atoms' spin on one Mn, it has 2 N at 1.73 Å, where Zn had 2 N at 1.82 Å. At a charge of −1, with four unpaired electrons and 98% of the atoms' spin on one Mn, it has 2 N at 1.88 Å, where Zn had 2 N at 1.82 Å.", "In HSE06 some of the charge is in a band at a charge of −2, so that state is left out.", "At a charge of +2 and −2 at least one starting structure didn't settle, or rearranged the whole cell, and is left out. Where Mn has a partly filled d or f shell, its levels are less sure, since its structures and spins come from semilocal functionals, and a hybrid too can misplace such a shell.", "The charge 0 is stable by only 0.06 eV, which is within this method's error, so it may not be stable at all.", "The remaining notes are on the crystal's structure and ground state.", "At its size, the gap in r²SCAN is typically 20 to 40% too narrow, by our tests, and can be under half the real one."]}, "run_times": {"this_property": ["Our DFT code, r²SCAN single point (5 atoms, 147 k-points): 5 s on 4 vCPUs (AMD EPYC).", "Our DFT code, HSE06 single point with band energies (5 atoms, 243 k-points, bands at 4 k-points): 34 s on 16 vCPUs (AMD EPYC).", "Our DFT code, r²SCAN single point with band energies (5 atoms, 243 k-points, bands at 4 k-points): 5 s on 4 vCPUs (AMD EPYC).", "Our DFT code, r²SCAN DFPT Γ-point phonons, permittivity and Born charges with their ground state (5 atoms, 288 k-points, further k-points of its own for the field's response): 30 s on 4 vCPUs (Intel Xeon 6975P-C).", "pydefect, finite-size charge corrections, 37 runs: 2 to 3 s each on 4 vCPUs, summing to 86 s.", "Its runs, timed or not, include those on the perfect crystal, and the semilocal search for the defect's structures."]}}